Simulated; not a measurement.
{"formula": "Ba2SrHf2O7", "space_group": "I4/mmm", "property": "band gap", "method": {"name": "HSE06, without phonons or spin–orbit coupling, but for the values that name the coupling", "program": "dft"}, "notes": ["HSE06's band edges were sought on its k-mesh, at points where the ground state's bands lie at or near their edges, and where its own levels pointed to a narrower gap. So a place that symmetry doesn't fix is usually taken from those bands, and is only rough.", "The change that spin–orbit coupling makes to the gap is from HSE06 made self-consistent with it.", "Coordinates of k are in the reciprocal axes of the conventional cell."], "structure": {"cell": {"a": 4.145, "c": 21.689}, "sites": [["Ba", "4e", 0, 0, 0.1856], ["Sr", "2a", 0, 0, 0], ["Hf", "4e", 0, 0, 0.4048], ["O", "2b", 0, 0, 0.5], ["O", "4e", 0, 0, 0.3082], ["O", "8g", 0, 0.5, 0.093]], "relaxed_in": "r²SCAN", "starting_structure": "a calculated one from the Alexandria database"}, "values": {"band_gap_eV": 5.16, "gap_type": "indirect", "valence_top_at": "zone-boundary point k = (0.5, 0.5, 0)", "conduction_bottom_at": "zone-boundary point k = (0, 0, 1)", "least_direct_gap_eV": 5.32, "least_direct_gap_at": "near k = (0.08, 0.08, 0)", "band_gap_with_spin_orbit_eV": 5.17, "least_direct_gap_with_spin_orbit_eV": 5.27}, "ground_state": {"method": "r²SCAN", "program": "dft", "energy_above_hull_meV_per_atom": 36, "band_gap_eV": 4.16, "band_gap_with_spin_orbit_eV": 4.17, "magnetic_order": "none"}, "notes_on_the_results": {"on_the_method": {"known_error": "In our tests on crystals other than halides to which it gave 4 to 6 eV, HSE06 missed 14 measured band gaps by 0.4 eV on average, nearly always too narrow, and 28 edges of absorption by as much, either way."}}, "run_times": {"this_property": ["HSE06 single point with band energies, 2 runs (12 atoms, 25 k-points): 14 s (bands at 3 k-points) and 17 s (bands at 8 k-points) on 16 vCPUs (AMD EPYC).", "HSE06+SOC single point with band energies (12 atoms, 25 k-points, bands at 3 k-points): 1.9 min on 16 vCPUs (AMD EPYC).", "Together these used 39 vCPU-minutes."]}}